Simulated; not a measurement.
{"formula": "V5S8", "space_group": "C2/m", "property": "barrier to an ion's migration", "of": {"ion": "S", "charge": -2, "mechanism": "vacancy", "path": "the easiest that leads in all three directions"}, "method": {"name": "r²SCAN in a supercell, on paths from nudged elastic bands in the learned potential PET-OMat", "program": "The DFT code, with UPET 0.3.1 and ASE 3.30 for the paths", "known_error": ""}, "notes": ["The barrier is the least energy, above the lowest form of one isolated vacancy, at which the hops that were found join into one network in three directions. The energy to make the vacancy, its binding to other defects, and zero-point motion are left out.", "The potential's own figures and the size corrections come from structures that the learned potential PET-OMat relaxed and DFT didn't. The potential was trained on PBE, and has no notion of charge.", "Each energy has its own size correction, for the strain between the defect and its periodic copies, which the potential finds in a cell of 312 atoms. By a sum over point charges, the charge's interaction with its copies makes the barrier too high by about 0.7 eV divided by the static permittivity, which wasn't calculated.", "An element's sites are numbered in the order in which the structure lists them.", "The search follows a limited number of forms and hops, and can miss a lower path.", "Fixed settings of the search for hops, unless a run says otherwise: BFGS relaxes the defect's forms to 0.015 eV/Å or for 150 steps, whichever comes first. Each hop is first relaxed halfway along, in up to 5 of the roomiest ways past the atoms in between. Only hops that may bear on a barrier, and a few more, get a band, by one of those ways. Another way gets one only if its middle lies below that band's top, so a lower way can be missed. A band starts with 5 to 9 images between its ends, and has springs of 1 eV/Å² and the improved tangent. FIRE moves it to 0.3 eV/Å or for 25 steps, and then, with its top image climbing and looser limits for the others, to 0.04 eV/Å or for 80 steps. A band that passes a resting place is split there. A top image that hasn't settled is then moved on its own, by BFGS. A hop is given up if its ends relax to other places, if over 0.12 eV/Å is left on its top image, or if an atom jumps over 2.2 Å between images. In a larger cell BFGS relaxes each form and saddle to 0.01 eV/Å or for 110 steps, with a saddle kept from moving along its unstable mode, or along its band if none is found. It counts as lost there if its fastest atom's distance to one of its 4 nearest neighbours changes by over 0.3 Å. Any band still running 120 minutes into the search is stopped, and so is any relaxation at 180 minutes.", "Fixed settings of the denser bands in PET-OMat: up to 12 hops that still have no saddle, and may decide the easiest path or the barrier that was asked for, get such bands from two starts, and keep the lower. Those have 7 to 35 images between their ends, whatever number the run has set, and springs of 5 eV/Å². FIRE moves them whole for up to 250 steps, and only then do their top images climb, by BFGS. They are given up 220 minutes into the search, and in this potential the search's other two limits on time are 180 minutes longer than usual.", "Fixed settings of DFT's correction of a hop: it takes up to 10 quasi-Newton steps, which start from the potential's force constants and move no atom over 0.2 Å. They end once the next is predicted to change the energy by under 0.02 eV, or 0.06 after the last that is allowed, and that change is added. A saddle whose first forces reach 0.15 eV/Å (rms) is also tested by a step off it, if any step is left.", "The remaining notes are on the crystal's structure and ground state.", "r²SCAN can choose the wrong magnetic order, or give one to a crystal that really has none."], "caution": "Some of these results are doubtful; see the notes after them.", "values": {"barrier_in_all_three_directions_eV": 2.13, "hops_calculated_in_DFT": [{"between": "S1 and S1", "length_Å": 3.16, "direction": "in the ac plane", "saddle_above_the_lowest_form_eV": 1.35}, {"between": "S1 and S3", "length_Å": 3.62, "saddle_above_the_lowest_form_eV": 2.13}], "energy_above_the_lowest_form_eV": {"S2": 0.0, "S1": 0.02, "S3": 0.12}, "neighbours_of_the_moving_ion": {"at_the_limiting_saddle": "1 V at 2.11 Å and 4 S at 2.75 to 3.15 Å", "nearest_other_atom_there": "V at 3.22 Å", "nearest_V_there_had_they_not_moved": "1.92 Å", "nearest_V_when_it_is_on_its_lattice_site": "4 at 2.39 to 2.46 Å"}, "size_correction_in_the_barrier_eV": -0.04, "by_the_learned_potential_alone": {"barrier_in_all_three_directions_eV": 1.63, "energies_along_the_limiting_hop_without_size_correction_eV": [0.07, 0.27, 1.01, 1.52, 1.67, 1.42, 0.89, 0.33, 0.04], "limiting_hop_bows_by_Å": 0.3}}, "structure": {"cell": {"a": 11.394, "b": 6.846, "c": 8.06, "beta": 134.03}, "sites": [["V", "2a", 0, 0, 0], ["V", "4h", 0, 0.2804, 0.5], ["V", "4i", 0.2776, 0, 0.0348], ["S", "4i", 0.0143, 0, 0.3187], ["S", "4i", 0.4437, 0, 0.6578], ["S", "8j", 0.2101, 0.2457, 0.1675]], "relaxed_in": "r²SCAN", "starting_structure": "a calculated one from the Materials Project"}, "ground_state": {"method": "r²SCAN", "program": "dft", "energy_above_hull_meV_per_atom": 0, "magnetic_order": "antiferromagnetic"}, "notes_on_the_results": {"notes": ["The supercell has 52 atoms and repeats every 8.2 Å, with the crystal's lattice held. The vacancy is made by removing S²⁻, against a uniform background charge, so no polaron goes with it. The crystal's gap is too narrow to tell whether the vacancy keeps that charge, or passes some of it to the bands.", "As the potential relaxes it, without DFT, the vacancy is lowest at S2. It is 0.05 eV higher at S1 and 0.09 eV higher at S3.", "The path also needs 3 other kinds of hop, with lower saddles, which this calculation left to the potential.", "The supercell's net moment is 0.9 μB with the vacancy at rest, and 0.0 at the saddle. Each was started from one pattern of spins, and other states of the spins or orbitals, which weren't searched, could shift the barrier.", "On the potential's vacancy and saddle, r²SCAN found forces of 0.44 eV/Å (rms). Relaxing them in r²SCAN moved atoms by up to 0.23 Å. That took 7 steps for the vacancy and 5 steps for the saddle.", "Of 25 candidate hops, the potential has a finished band for 11. With no correction for the cell's size, it has the limiting hop's top at 1.67 eV. The lowest hops that this calculation left to the potential are one from S1 to S3, of 3.29 Å, with its top at 0.84 eV; one from S2 to S3, of 3.30 Å along ⟨112⟩, at 1.20 eV; one from S2 to S1, of 3.44 Å, at 1.20 eV. Those with no finished band include one from S1 to S3, of 3.46 Å, whose roughly relaxed middle lies at 1.94 eV.", "The easiest path, which crosses the crystal along b, takes 1.36 eV, by a calculation that rests partly on structures which only the potential relaxed.", "To the potential this lattice is stretched, with a mean tension of 3.0 GPa, which can shift its own values. PET-OMat takes no spins as input, and learned mostly from parallel ones.", "In the supercell the potential has 1.20 eV for the saddle that limits its own easiest path, and on the same structures, with no atom moved, a second potential, MACE-MPA-0, has 1.09 eV.", "The remaining notes are on the crystal's structure and ground state.", "Only estimates put some other structures of this formula higher, so one may still be lower. They rest partly on a stored DFT result in the DFT code's r²SCAN+rVV10, shifted by a fit to the scale of the DFT code's r²SCAN, and partly on a structure that a learned potential relaxed, and DFT didn't.", "In its magnetic order, a distortion strains the crystal by up to 0.9% and shifts atoms by up to 0.07 Å, which is averaged out in the structure that is given.", "Calculated moments can open a gap as narrow as this crystal's in one that is really a metal, as r²SCAN's do in TaSe₂, though a real gap may also be wider."]}, "run_times": {"this_property": ["The learned potential PET-OMat, relaxations and nudged elastic bands for a vacancy's hops, then single points of the smaller cell in MACE-MPA-0 (51 atoms, at least 11 paths, minima and saddles relaxed again with 311 atoms): 7.4 min on 16 vCPUs (Intel Xeon).", "The learned potential PET-OMat, finite-difference Hessian to precondition DFT's steps, 5 runs (51 atoms): 20 to 37 s each on 4 vCPUs (AMD EPYC), summing to 2.5 min.", "r²SCAN single point, 26 runs (51 atoms, 6 k-points, spin-polarised, charged cell): 17 to 41 s each on 16 vCPUs, summing to 10 min.", "r²SCAN single point, 19 runs (51 atoms, 6 k-points, spin-polarised, charged cell): 23 to 50 s each on 16 vCPUs (AMD EPYC), summing to 8.7 min.", "Together these used 7.2 vCPU-hours."]}}